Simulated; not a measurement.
{"formula": "CuSeO4", "space_group": "P-1", "property": "electric field gradients and quadrupole couplings", "method": {"name": "r²SCAN+U (U = 3 eV on Cu)", "program": "dft", "known_error": "In our tests on 74 crystals, none a known magnet or with a U, 83 quadrupole couplings lay typically 10% from the measured ones, but small ones can be far off, and in four salts with nearly degenerate d orbitals Fe's Mössbauer splittings were mostly 1.6 to 3 times too large."}, "notes": ["The gradients are for atoms at rest. Vzz is the tensor's principal value of largest size. A coupling is the size of eQVzz/h, for the isotope's tabulated quadrupole moment Q (Stone, IAEA, INDC(NDS)-0833, 2021). A site's number counts its element's sites in the structure's order.", "The gradients are those of the magnetic state, whose order, uneven filling of the orbitals or slight distortion can give a site a gradient or an asymmetry that the structure's symmetry forbids. Where it makes a site's atoms differ, the largest is given. An NQR line leaves out the hyperfine field of that order, which would split it.", "The remaining notes are on the crystal's structure and ground state.", "In our tests on ten oxides and oxychlorides of divalent Cu, the gap in r²SCAN with a U missed measured ones by 0.4 eV on average, and was from 1.0 too narrow to 0.4 too wide.", "r²SCAN+U can choose the wrong magnetic order, or give one to a crystal that really has none."], "caution": "Some of these results are doubtful; see the notes after them.", "values": {"sites": {"Cu1": {"Vzz_1e21_V_per_m2": -10.6, "asymmetry": 0.03, "Vzz_axis": "at 84° to its shortest bond (to O)", "isotope": "63Cu", "quadrupole_coupling_size_MHz": 56.3, "highest_NQR_line_MHz": 28.1}, "Cu2": {"Vzz_1e21_V_per_m2": -13.6, "asymmetry": 0.06, "Vzz_axis": "at 88° to its shortest bond (to O)", "isotope": "63Cu", "quadrupole_coupling_size_MHz": 72.1, "highest_NQR_line_MHz": 36.1}, "Se": {"Vzz_1e21_V_per_m2": -1.59, "asymmetry": 0.84}, "O1": {"Vzz_1e21_V_per_m2": 17.4, "asymmetry": 0.37, "isotope": "17O", "quadrupole_coupling_size_MHz": 10.8, "highest_NQR_line_MHz": 3.15}, "O2": {"Vzz_1e21_V_per_m2": 17.6, "asymmetry": 0.35, "isotope": "17O", "quadrupole_coupling_size_MHz": 10.9, "highest_NQR_line_MHz": 3.19}, "O3": {"Vzz_1e21_V_per_m2": 17.6, "asymmetry": 0.4, "isotope": "17O", "quadrupole_coupling_size_MHz": 10.9, "highest_NQR_line_MHz": 3.18}, "O4": {"Vzz_1e21_V_per_m2": 17.9, "asymmetry": 0.24, "isotope": "17O", "quadrupole_coupling_size_MHz": 11.1, "highest_NQR_line_MHz": 3.29}}}, "structure": {"cell": {"a": 4.822, "b": 5.077, "c": 7.353, "alpha": 70.45, "beta": 84.65, "gamma": 76.21}, "sites": [["Cu", "1a", 0, 0, 0], ["Cu", "1f", 0.5, 0, 0.5], ["Se", "2i", 0.0805, 0.6076, 0.7275], ["O", "2i", 0.1807, 0.2539, 0.7839], ["O", "2i", 0.1837, 0.6969, 0.9023], ["O", "2i", 0.2431, 0.7476, 0.5228], ["O", "2i", 0.2683, 0.2967, 0.2968]], "relaxed_in": "r²SCAN+U (U = 3 eV on Cu)", "starting_structure": "a calculated one from the Alexandria database"}, "ground_state": {"method": "r²SCAN+U", "program": "dft", "energy_above_hull_meV_per_atom": 28, "magnetic_order": "antiferromagnetic"}, "notes_on_the_results": {"notes": ["By Löwdin's projections, Cu1's d orbitals hold 9.24 electrons, and dxy + dx²−y² − (dxz + dyz)/2 − dz² is −0.66, with z along the axis of Vzz; Cu2's d orbitals hold 9.22 electrons, and dxy + dx²−y² − (dxz + dyz)/2 − dz² is −0.68, with z along the axis of Vzz. These counts move charge from anions to cations, so they compare only between sites with like neighbours, and to about 0.03 electron. A positive imbalance makes Vzz more positive, but uneven p orbitals, which aren't counted, often outweigh it.", "Where the asymmetry is near 1, Vzz's sign and axis say little.", "The remaining notes are on the crystal's structure and ground state.", "The crystal's relaxation moved far from the starting structure.", "The crystal lies 28 meV per atom above another structure of this formula, one from the Materials Project in space group Pnma.", "The electrons with a U may settle in several states, and this is the lowest that a search found in this cell."]}, "run_times": {"this_property": ["r²SCAN+U single point with electric field gradients (24 atoms, 128 k-points, spin-polarised): 29 s on 16 vCPUs (AMD EPYC).", "r²SCAN+U single point (24 atoms, 128 k-points, spin-polarised): 1.7 min on 16 vCPUs (Intel Xeon).", "Together these used 35 vCPU-minutes."]}}